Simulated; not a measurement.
{"formula": "C12H12CuN10O2", "space_group": "P2_1/c", "property": "magnetic ground state among collinear orders", "method": {"name": "r²SCAN+rVV10", "program": "dft", "known_error": "On insulators without a U in our tests, it told rightly whether a magnet has a net moment or is an antiferromagnet in 124 of 135, missed measured ordered moments by 0.4 μB on average, and gave an order to 9 of 22 that really have none. Its competing phases and elements may have used any of our builds. Put on one zero, their energies agreed within 0.13 meV per atom in nine of ten, but about one magnetic run in fifty ended in another state."}, "notes": ["The moments are spins alone, and a site's is that within a sphere whose radius is about 0.4 of its atom's shortest bond.", "A label such as N2 counts that element's sites, in the structure's order.", "r²SCAN binds monovalent Cu in oxides too weakly against divalent Cu and the metal, by about 0.1 eV for each Cu atom in our test against measurement. So it makes Cu₂O unstable against CuO and Cu, though the real one is stable.", "Without a U, the gap in r²SCAN+rVV10 of a compound with moments on an open d shell can be several times too narrow."], "caution": "Some of these results are doubtful; see the notes after them.", "values": {"magnetic_order": "ferromagnetic", "kind_of_order_is_decided_in_this_method": false, "net_moment_μB_per_formula_unit": 1.0, "magnetisation_T": 0.033, "site_moments_μB": {"Cu": 0.67, "N2": 0.05, "N5": 0.06}, "list_of_orders": [{"order": "parallel spins", "energy_meV_per_magnetic_atom": 0}, {"order": "spins opposed in none of the Cu–Cu pairs at 7.26 Å, none at 7.29 Å and all at 7.85 Å", "energy_meV_per_magnetic_atom": 0.0}, {"order": "spins opposed in half of the Cu–Cu pairs at 7.26 Å, all at 7.29 Å and none at 7.85 Å", "energy_meV_per_magnetic_atom": 0.0}, {"order": "spins opposed in half of the Cu–Cu pairs at 7.26 Å, none at 7.29 Å and none at 7.85 Å", "energy_meV_per_magnetic_atom": 0.0}, {"order": "spins opposed in all of the Cu–Cu pairs at 7.26 Å, none at 7.29 Å and none at 7.85 Å", "energy_meV_per_magnetic_atom": 0.1}]}, "structure": {"cell": {"a": 7.846, "b": 12.56, "c": 7.289, "beta": 99.82}, "sites": [["Cu", "2a", 0, 0, 0], ["C", "4e", 0.0579, 0.2173, 0.9573], ["C", "4e", 0.2043, 0.1695, 0.8916], ["C", "4e", 0.3179, 0.0081, 0.8188], ["C", "4e", 0.3368, 0.2259, 0.8318], ["C", "4e", 0.4524, 0.0588, 0.7527], ["C", "4e", 0.4633, 0.1691, 0.7616], ["O", "4e", 0.1735, 0.0177, 0.3044], ["N", "4e", 0.0147, 0.1812, 0.4701], ["N", "4e", 0.0621, 0.6539, 0.4897], ["N", "4e", 0.1365, 0.6836, 0.9679], ["N", "4e", 0.1829, 0.7179, 0.4432], ["N", "4e", 0.197, 0.0621, 0.8882], ["H", "4e", 0.113, 0.0676, 0.3752], ["H", "4e", 0.1735, 0.5512, 0.8676], ["H", "4e", 0.3058, 0.5779, 0.3183], ["H", "4e", 0.337, 0.1879, 0.3382], ["H", "4e", 0.4314, 0.7106, 0.7869], ["H", "4e", 0.4504, 0.5122, 0.8002]], "relaxed_in": "r²SCAN+rVV10", "starting_structure": "a measured one from the Crystallography Open Database"}, "ground_state": {"method": "r²SCAN+rVV10", "program": "dft", "energy_above_hull_meV_per_atom": 246}, "notes_on_the_results": {"notes": ["By their coarse meshes of k-points, the list's energies can be several meV off.", "The magnetic order is undecided, since the lowest states are too close to rank with confidence. One of them has opposed spins and no net moment, and the values are for another. The spins lie 7.3 Å or more apart and hardly couple, so they would be paramagnetic at all but the lowest temperatures.", "This is the lowest state found from nine collinear starts. The list's distances and energies, per Cu, are from rougher runs with fewer k-points, on the structure relaxed from parallel spins. The list leaves out further states, from 0.0 up."]}}